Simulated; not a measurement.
{"formula": "Ti5Si3", "space_group": "P6_3/mcm", "property": "relaxed structure and ground state", "method": {"name": "r²SCAN-L", "program": "VASP 6.6.1", "in_general": "The crystal is relaxed with density functional theory in VASP, a plane-wave PAW code, using r²SCAN-L, a meta-GGA functional that takes the density's Laplacian in place of the orbitals' kinetic energy, with spin. DFT starts from a learned potential's guess (PET-MAD or PET-OMat) where that lies near the starting structure, and from the starting structure too where the guess goes far. A few collinear magnetic orders are tried wherever a moment survives, and the relaxation keeps the starting symmetry unless such an order lowers it. All this is at 0 K, for perfectly ordered crystals, without zero-point energy, spin–orbit coupling, a Hubbard U or long-range dispersion forces. VASP gives the energies, forces and stresses, and our own optimiser moves the atoms and the cell, with the stress corrected for the finite cutoff. With moments it converges badly in VASP at these settings. In our tests on 16 small magnets a tenth of its runs failed, and only four crystals had a result after four or more hours on 16 CPUs. Four elements that it doesn't take here converged in it to energies that seem too low by over 0.1 eV per atom, and a compound could do the same.", "caveats": ["In our tests this functional took one or more elements, which it isn't run on, to energies that seem too low by over 0.1 eV per atom. A compound could do the same."]}, "structure": {"cell": {"a": 7.436, "c": 5.111}, "sites": [["Ti", "4d", "1/3", "2/3", 0], ["Ti", "6g", 0.2509, 0, 0.25], ["Si", "6g", 0.6086, 0, 0.25]], "relaxed_in": "r²SCAN-L", "starting_structure": "a measured one from the Crystallography Open Database", "before_relaxation": {"space_group": "P6_3/mcm", "cell": {"a": 7.465, "c": 5.162}, "sites": [["Ti", "4d", "1/3", "2/3", 0], ["Ti", "6g", 0.23, 0, 0.25], ["Si", "6g", 0.6, 0, 0.25]]}}, "values": {"volume_Å3_per_atom": 15.3, "density_g_per_cm3": 4.39, "formation_energy_eV_per_atom": -0.733, "band_gap_eV": 0.0, "magnetic_order": "none"}, "measured": ["Measured at an unlisted temperature: a = 7.465 Å and c = 5.162 Å (Journal of Metals 3, 772, 1951; COD 1541130). The relaxed volume is 1.8% smaller. In the measured cell, the relaxed fractional coordinates put every atom within 0.16 Å of its measured place."], "notes_on_the_results": {"notes": ["Relaxed Ti₅Si₃: space group P6_3/mcm, 16 atoms in the primitive cell, 15.30 Å³ per atom, 4.39 g/cm³", "Neighbours: Ti1 has 8 Ti (2 at 2.56 and 6 at 3.11 Å) and 6 Si at 2.63 Å. Ti2 has 5 Si (2 at 2.55, 1 at 2.66 and 2 at 2.76 Å) and 10 Ti (4 at 3.11, 4 at 3.16 and 2 at 3.23 Å). Si has 9 Ti at 2.55 to 2.76 Å. The shortest Si–Si distance is 3.02 Å.", "Formation energy: −0.733 eV per atom, from hcp Ti (space group P6_3/mmc) and Si (space group Fd-3m).", "Magnetism: no moments. No lower state came from starting with parallel spins.", "Band gap (r²SCAN-L): none, so it is a metal. The density of states at the Fermi level, averaged over about 0.1 eV, is 0.52 per eV per atom."]}, "run_times": {"this_calculation": ["VASP, r²SCAN-L single point, 3 runs (16 atoms, light settings): from 7.1 min (150 k-points) to 99 min (150 k-points, spin-polarised) on 4 vCPUs (AMD EPYC), summing to 2.1 h.", "VASP, r²SCAN-L single point (16 atoms, 216 k-points): 5.0 min on 16 vCPUs (AMD EPYC).", "The learned potential PET-OMat, finite-difference Hessian to precondition DFT's relaxation, 2 runs (16 atoms): 9 to 10 s each on 4 vCPUs (AMD EPYC).", "VASP, r²SCAN-L relaxation, 2 runs (16 atoms): 8.5 min (96 k-points, 4 steps) and 9.7 min (216 k-points, 3 steps) on 16 vCPUs (AMD EPYC).", "VASP, r²SCAN-L single point with band energies (16 atoms, 216 k-points, bands at 72 k-points): 8.2 min on 16 vCPUs (AMD EPYC).", "Together these used 17 vCPU-hours."]}}